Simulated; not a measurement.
{"formula": "BaSr2CrF8", "space_group": "P-1", "property": "dielectric response", "method": {"name": "r²SCAN+U (U = 1 eV on Cr) finite displacements for the vibrations and the Born charges, by forces and Berry phases, and HSE06 perturbation theory for the electronic permittivity, at 0 K, in its magnetic order", "program": "dft", "known_error": "In our tests of this method on magnetic insulators in which HSE06 gave a value, most of them with a U, the electronic permittivity was typically 5% from the measured one (12 crystals, whose mean errors reached 10%), and the static one typically 7% (15, many measured at room temperature, whose mean errors reached 21%)."}, "notes": ["Perturbation theory here doesn't take r²SCAN with spin, so the electronic permittivity is HSE06's, on the same structure.", "The indices and the reflectance, at normal incidence, hold well below the gap and above the vibrations, and the polarisability is by Clausius and Mossotti's relation. A single permittivity is a mean over directions, and the single index and the reflectance follow from the mean electronic permittivity. The principal indices are listed lowest first, and the birefringence is their spread.", "Tensors have x along a and y in the plane of a and b, and a Born tensor is that of the atom at its site's listed position, with a row for each direction of the field. An element's sites are numbered in the structure's order.", "The listed frequencies are harmonic, at Γ and transverse, with each degenerate set given once. Stability away from Γ wasn't calculated.", "The remaining notes are on the crystal's structure and ground state.", "In our tests on five chlorides and bromides, the gap in r²SCAN with a U was up to 1.5 eV too narrow. We have tested no fluoride, whose gap may be several eV too narrow.", "r²SCAN+U can choose the wrong magnetic order, or give one to a crystal that really has none."], "caution": "The crystal's structure or ground state is in some doubt; see the notes after the results.", "structure": {"cell": {"a": 4.206, "b": 5.791, "c": 8.183, "alpha": 84.85, "beta": 88.72, "gamma": 84.75}, "sites": [["Ba", "1a", 0, 0, 0], ["Sr", "2i", 0.4934, 0.4789, 0.2617], ["Cr", "1b", 0, 0, 0.5], ["F", "2i", 0.0323, 0.3171, 0.7547], ["F", "2i", 0.0517, 0.1885, 0.2885], ["F", "2i", 0.3889, 0.7734, 0.478], ["F", "2i", 0.4842, 0.2676, 0.0128]], "relaxed_in": "r²SCAN+U (U = 1 eV on Cr)", "starting_structure": "a calculated one from the Alexandria database"}, "values": {"static_permittivity": 7.34, "electronic_permittivity": 2.19, "ionic_permittivity": 5.15, "refractive_index": 1.48, "principal_refractive_indices": [1.47, 1.478, 1.489], "birefringence": 0.018, "reflectance_below_the_gap": 0.037, "electronic_polarisability_Å3_per_formula_unit": 13.4, "static_permittivity_tensor": [[6.84, 0.3, 0.43], [0.3, 7.35, 1.05], [0.43, 1.05, 7.83]], "electronic_permittivity_tensor": [[2.2, -0.01, 0.01], [-0.01, 2.18, -0.02], [0.01, -0.02, 2.18]], "born_charges_e": [{"site": "Ba", "mean": 2.6, "tensor": [[2.66, -0.01, 0.03], [-0.03, 2.55, -0.16], [0.01, -0.08, 2.61]]}, {"site": "Sr", "mean": 2.44, "tensor": [[2.49, -0.02, 0.03], [0.02, 2.45, -0.02], [0.02, -0.04, 2.38]]}, {"site": "Cr", "mean": 2.08, "tensor": [[1.99, -0.46, -0.19], [-0.47, 2.05, -0.28], [-0.18, -0.34, 2.22]]}, {"site": "F1", "mean": -1.25, "tensor": [[-1.38, -0.07, 0], [-0.04, -1.24, 0.15], [0.03, 0.16, -1.14]]}, {"site": "F2", "mean": -1.14, "tensor": [[-0.92, -0.08, 0.05], [-0.08, -1.04, 0.18], [0.05, 0.19, -1.45]]}, {"site": "F3", "mean": -1.14, "tensor": [[-1.18, 0.36, 0.01], [0.31, -1.22, -0.03], [-0.02, -0.04, -1.03]]}, {"site": "F4", "mean": -1.26, "tensor": [[-1.33, 0.05, -0.01], [0.03, -1.25, -0.06], [0.01, -0.06, -1.19]]}], "infrared_active_frequencies_cm-1": [83, 92, 103, 115, 120, 159, 168, 177, 189, 216, 240, 252, 267, 283, 310, 318, 396, 472], "permittivity_that_each_adds": [0.34, 0.54, 0.26, 0.26, 0.13, 0.32, 0.61, 0.13, 0.64, 0.37, 0.21, 0.52, 0.27, 0.13, 0.13, 0.02, 0.17, 0.1], "other_optical_frequencies_cm-1": [82, 101, 127, 156, 173, 195, 210, 223, 244, 273, 297, 314, 338, 359, 440], "highest_polar_longitudinal_frequency_cm-1": 522}, "ground_state": {"method": "r²SCAN+U", "program": "dft", "energy_above_hull_meV_per_atom": 80, "magnetic_order": "ferromagnetic", "kind_of_order_is_decided_in_this_method": false}, "notes_on_the_results": {"notes": ["Of the 5.15 that the ions add to the mean permittivity, 0.64 comes from the vibration at 189 cm⁻¹ (kinetic energy 77% F and 18% Sr), 0.61 from that at 168 cm⁻¹ (53% F, 20% Cr, 14% Ba and 13% Sr) and 0.54 from that at 92 cm⁻¹ (32% F, 30% Ba, 22% Cr and 15% Sr). The lowest vibration that adds 0.1 or more is at 83 cm⁻¹ (37% Ba, 32% Cr and 28% F), and adds 0.34. The polar vibrations' mean frequency, weighted by what each adds and taken over inverse squares, is 143 cm⁻¹.", "The lowest optical vibration's kinetic energy is 85% Sr and 15% F, and the highest one's 58% F and 42% Cr.", "The structure's symmetry forbids piezoelectricity.", "For comparison, the crystal was relaxed again and calculated wholly in PBEsol, with a U of 2.8 eV on Cr. Its volume there is 1.4% smaller. Its gap on the k-mesh is then 3.38 eV. That gives a mean electronic permittivity of 2.40 and a static one of 7.95, with the lowest vibration at 79 cm⁻¹. That relaxation, and any run in PBEsol with phonons or Berry phases, count in this record's times, but not in its values.", "The remaining notes are on the crystal's structure and ground state.", "The lowest calculated mixture of competing phases rests on the fitted energy of Cr, with which that metal's compounds are usually off by 0.1 eV for each of its atoms, and seldom by over 0.3. Alloys and other metal-rich compounds of Cr are left out in r²SCAN+U, and one of them might lower the mixture.", "The magnetic order is undecided, since the lowest states are too close to rank with confidence."]}, "run_times": {"this_property": ["r²SCAN+U finite-difference Γ-point phonons with their ground state (12 atoms, 48 k-points, spin-polarised): 96 s on 16 vCPUs (AMD EPYC).", "r²SCAN+U single point with Berry-phase polarisation, 37 runs (12 atoms, 72 k-points, spin-polarised): 9 to 37 s each on 16 vCPUs, summing to 11 min.", "HSE06 single point (12 atoms, 18 k-points, spin-polarised): 57 s on 16 vCPUs (AMD EPYC).", "HSE06 DFPT permittivity and Born charges with their ground state (12 atoms, 18 k-points, further k-points of its own for the field's response, spin-polarised): 5.1 min on 16 vCPUs (Intel Xeon).", "PBEsol+U single point, 4 runs (12 atoms, spin-polarised): from 10 s (30 k-points, light settings) to 26 s (48 k-points) on 4 vCPUs (Intel Xeon), summing to 62 s.", "PBEsol+U single point (12 atoms, 210 k-points, spin-polarised): 20 s on 16 vCPUs (Intel Xeon).", "PBEsol+U search for the lowest filling of the orbitals, 2 runs (12 atoms, 18 k-points, spin-polarised, light settings): 9 to 10 s each on 4 vCPUs (Intel Xeon).", "PBEsol+U relaxation (12 atoms, 48 k-points, spin-polarised, 6 steps): 15 s on 16 vCPUs (Intel Xeon).", "PBEsol+U single point with band energies, 2 runs (12 atoms, 210 k-points, spin-polarised): 27 s (bands at 175 k-points) and 34 s (bands at 52 k-points) on 16 vCPUs (Intel Xeon).", "PBEsol+U DFPT Γ-point phonons, permittivity and Born charges with their ground state (12 atoms, 48 k-points, further k-points of its own for the field's response, spin-polarised): 37 s on 16 vCPUs (Intel Xeon).", "Together these used 5.8 vCPU-hours."]}}